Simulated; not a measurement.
{"formula": "Y5S7", "space_group": "C2/m", "property": "Bader charges", "method": {"name": "r²SCAN, with Bader's analysis of the density", "program": "our DFT code", "known_error": "In our tests on over 100 crystals, our DFT code's and VASP's mean charges of an element differed by 0.01 e in the median, and by about 0.3 e at most, in perchlorates, where our DFT code's match a calculation with all the electrons."}, "notes": ["Sites are numbered by element in the order of the structure's list, and are given only where an element's atoms differ by 0.05 e or more.", "A Bader charge is not an oxidation state: in a salt it's usually smaller, and in an alloy it also counts how the atoms share the space.", "Our own script averages the atoms' charges, and gives any maximum of the density on a bond between two like atoms of a non-metal or metalloid to those atoms.", "Electrons between the atoms, as in an electride, count as an atom's unless the density has a maximum there."], "values": {"mean_charges_e": {"Y": 1.98, "S": -1.42}, "charges_of_unlike_sites_e": {"Y1": 1.96, "Y2": 1.96, "Y3": 2.02, "S1": -1.45, "S2": -1.38, "S3": -1.44, "S4": -1.42}, "mean_basin_volumes_Å3": {"Y": 14.7, "S": 28.8}}, "structure": {"cell": {"a": 12.854, "b": 3.81, "c": 11.604, "beta": 104.65}, "sites": [["Y", "2a", 0, 0, 0], ["Y", "4i", 0.1118, 0, 0.4214], ["Y", "4i", 0.3004, 0, 0.1876], ["S", "2d", 0, 0.5, 0.5], ["S", "4i", 0.0417, 0, 0.7852], ["S", "4i", 0.2593, 0, 0.6469], ["S", "4i", 0.3412, 0, 0.9484]], "relaxed_in": "r²SCAN", "starting_structure": "a calculated one from the Materials Project"}, "ground_state": {"method": "r²SCAN", "program": "our DFT code", "energy_above_hull_meV_per_atom": 1, "magnetic_order": "none"}, "run_times": {"this_property": ["Our DFT code, r²SCAN single point with Bader charges (12 atoms, 400 k-points): 7 s on 16 vCPUs (AMD EPYC)."]}}